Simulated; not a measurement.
{"material": "amorphous SiO₂/largely crystalline HfO₂ with an oxide layer of 75% Gd and 25% Zr", "family": "dipole layers between amorphous silica and largely crystalline hafnia", "design": {"dopant": "Zr", "codopant": "Gd", "share": 75}, "added_cations_1e14_per_cm2": {"Gd": 5.44, "Zr": 1.81}, "method": "Learned potentials made this structure. NEP89 quenched the two films, and PET-MAD relaxed them, and then, with every mass set to 25 u, melted the middle of the stack at 5000 K, held it at 3200 K for 4.5 ps, cooled it to 1400 K in 9 ps and then to 100 K, and relaxed it. r²SCAN in VASP at 420 eV (PAW, Γ point, dipole correction) then relaxed it for up to 12 steps, towards 0.12 eV/Å. Atoms tagged 0 stayed where the potentials put them, and those tagged 2 moved as one body. A threshold shift is the vacuum step of a blank, which is the same stack with a layer of HfO₂, less this stack's. The learned potential is poor for open 4f shells, so it melted Y in place of Gd, and only the DFT relaxation tells the two apart. There Gd is trivalent, with its 4f electrons held in the core, so their levels are left out of the gap. Our DFT code has no PAW file of Eu, Gd or Yb with 4f in the core, so VASP calculated these cells. The undoped ones are our DFT code's.", "check_against_measurements": "This method missed its check: for six elements, differences between mean shifts were 0.32 V off, where 0.25 was allowed and predicting no change gives 0.44. That supports a large change's direction, and not its size. The other quantities are unchecked. Measured with Gd alone, in other stacks: about −0.35 V from a cap of unknown dose, though +0.11 V without the gate's silicon overlayer (Caraveo-Frescas et al., Applied Physics Letters, 2012). No measured shift was compared for Zr.", "limits": "There is no silicon channel, gate metal or fixed charge, and the layer was put at the interface by hand. The potentials have no explicit long-range electrostatics. PET-MAD's energies favour large dipoles more than r²SCAN's do, so it probably exaggerates differences between layers. The slab's free faces can set its gap. The melt's height is fixed by an assumed volume for each oxide, which the added thickness mostly repeats.", "note": "This is one small glass. Its step scatters from glass to glass by 0.6 to 1.2 V, depending on the layer, so only the mean of many is a prediction. A state's shares are of its weight inside VASP's PAW spheres, and another division would give other shares.", "zero_of_the_shifts": "The blank only adds HfO₂ to HfO₂, which should shift nothing, yet its vacuum step lies 0.26 ± 0.05 V from that of the stack with no layer, for an unknown cause. So the zero of these shifts is unsure by about that much, and those from the blank were mostly more negative than the measured ones. This layer's mean shift is negative from the blank and positive from the stack with no layer, so the calculation doesn't show which way it moves a threshold.", "threshold_shift_of_all_cells_V": {"mean": -0.244, "standard_error": 0.07, "cells": 128, "mean_from_the_stack_with_no_layer": 0.021}, "r2SCAN": {"vacuum_step_hafnia_less_silica_eV": -1.392, "slab_gap_eV": 4.272, "highest_filled_state_shares": {"O": 0.91, "Si": 0.0, "Hf": 0.05, "Gd": 0.02, "Zr": 0.01}, "lowest_empty_state_shares": {"O": 0.15, "Si": 0.0, "Hf": 0.85, "Gd": 0.0, "Zr": 0.0}, "threshold_shift_V": 0.416, "largest_force_left_eV_per_angstrom": 4.458, "dopants": {"Gd": {"effective_coordination_number": 5.58, "oxygen_bond_angstrom": 2.29, "share_of_its_oxygens_on_Si": 0.44, "share_of_its_oxygens_on_Hf": 0.52}, "Zr": {"effective_coordination_number": 4.93, "oxygen_bond_angstrom": 2.088, "share_of_its_oxygens_on_Si": 0.38, "share_of_its_oxygens_on_Hf": 0.5}}, "Si_O_Si_bridges": 42, "oxygens_on_one_Si": 13, "O_O_bonds": 0}, "structure_from_the_learned_potentials": {"cell_angstrom": [10.5, 10.5, 29.0], "elements": "O O O O O O Si O Si Si Si O O O O O Si Si Si O O O O O O Si Si Si O O O Si O O O O Si O O O O Si O O O O Si Si O O Si Si O O Si O O O O O Si Si Si Si O O O Si O O O Si O O Hf O O Hf O Hf O O O Hf O Hf O O O O Hf O Hf Hf Hf Hf O O O O O O Hf O O O Hf O Hf O O O O Hf O O Hf Hf O O O Hf O O Hf O Hf O O O Hf Hf O O O Hf Hf O O O O Hf O O O O O Gd O Gd O Zr O Gd O O Gd O O Gd O Zr Gd O O", "tags": "101110011011010001010010011000100001011110010000100011110011111001010101211122122221221112212111211211222111121122221212211221122111221221112221111111111111111111111", "positions_angstrom": [[7.914, 2.499, 9.962], [5.072, 6.774, 6.36], [4.35, 7.191, 9.742], [4.364, 5.087, 16.314], [1.276, 8.258, 11.783], [7.881, 7.636, 6.023], [1.552, 8.604, 6.365], [6.298, 8.593, 10.749], [3.262, 5.926, 9.576], [4.148, 9.952, 6.198], [8.013, 9.315, 11.1], [1.638, 6.256, 9.58], [2.979, 3.093, 6.267], [3.258, 2.454, 11.603], [3.766, 5.393, 8.09], [9.77, 1.144, 8.455], [4.413, 2.364, 6.499], [7.61, 8.855, 15.659], [8.202, 1.289, 8.858], [3.66, 4.862, 10.725], [1.189, 4.68, 7.849], [5.832, 3.13, 6.191], [1.597, 0.389, 11.889], [2.469, 7.542, 7.23], [9.342, 5.638, 5.302], [1.961, 7.606, 13.124], [3.157, 0.852, 11.664], [9.357, 4.074, 5.748], [6.7, 7.83, 8.214], [0.802, 9.751, 7.229], [8.612, 7.664, 11.01], [0.252, 5.694, 8.71], [4.373, 0.968, 5.65], [9.897, 6.681, 7.71], [2.63, 5.498, 5.767], [6.827, 6.09, 9.964], [3.447, 0.871, 8.652], [7.359, 9.876, 12.528], [0.685, 9.752, 9.717], [5.798, 3.338, 11.303], [7.916, 2.536, 12.776], [7.42, 2.819, 6.471], [1.883, 1.278, 8.469], [4.198, 4.108, 13.28], [0.444, 3.66, 5.661], [4.423, 2.023, 8.087], [1.805, 4.212, 6.392], [0.62, 0.262, 8.468], [6.299, 8.27, 14.821], [3.784, 10.035, 7.79], [9.432, 7.019, 6.17], [6.34, 7.835, 6.637], [3.929, 0.164, 12.926], [9.616, 5.432, 9.825], [5.97, 7.436, 9.636], [1.428, 6.069, 13.293], [8.34, 2.939, 5.062], [7.462, 1.465, 7.404], [1.65, 3.719, 14.704], [3.715, 0.405, 10.193], [4.262, 3.731, 11.723], [8.323, 6.068, 10.628], [0.78, 5.103, 14.428], [3.541, 6.37, 6.815], [8.438, 3.956, 7.147], [7.921, 10.377, 9.753], [2.795, 9.296, 5.493], [7.428, 3.252, 11.363], [5.598, 9.187, 6.073], [3.694, 1.628, 15.827], [0.24, 7.899, 5.626], [0.652, 9.665, 11.32], [7.809, 3.172, 21.919], [0.728, 5.841, 15.858], [0.563, 6.611, 19.766], [7.259, 2.825, 18.637], [7.809, 10.173, 21.92], [3.97, 1.418, 22.416], [6.806, 5.196, 19.565], [1.305, 6.667, 23.512], [7.853, 1.42, 23.877], [10.337, 6.669, 22.118], [10.336, 3.169, 22.12], [3.06, 1.574, 17.794], [2.6, 4.918, 23.888], [1.306, 3.167, 23.512], [6.187, 3.002, 15.131], [9.624, 8.469, 20.357], [5.14, 1.447, 20.43], [7.852, 4.92, 23.875], [6.56, 3.167, 23.506], [4.285, 8.429, 20.311], [9.223, 4.918, 22.404], [0.492, 3.078, 19.823], [4.32, 3.441, 15.11], [5.587, 10.09, 19.885], [0.159, 1.418, 23.932], [2.123, 3.438, 17.409], [7.163, 10.363, 18.707], [5.413, 1.417, 23.938], [1.653, 4.769, 19.71], [4.606, 6.835, 18.232], [1.306, 10.167, 23.512], [0.158, 4.919, 23.934], [2.559, 6.671, 21.93], [4.31, 4.955, 20.234], [5.576, 6.662, 20.003], [7.582, 5.184, 16.41], [0.504, 2.587, 15.95], [10.335, 10.167, 22.121], [9.771, 10.021, 18.239], [10.038, 3.019, 18.051], [5.084, 10.168, 22.125], [6.559, 6.666, 23.505], [2.6, 1.421, 23.889], [5.412, 8.416, 23.937], [3.157, 8.387, 18.407], [9.223, 1.418, 22.404], [9.715, 1.443, 20.343], [2.558, 3.172, 21.929], [7.81, 6.672, 21.919], [3.196, 4.923, 18.269], [2.442, 9.013, 16.705], [2.6, 8.42, 23.886], [3.972, 8.417, 22.415], [9.724, 4.899, 20.238], [8.337, 8.608, 18.742], [5.412, 4.917, 23.937], [7.852, 8.419, 23.874], [8.942, 2.503, 15.659], [0.377, 10.275, 19.919], [5.782, 3.29, 19.845], [0.158, 8.416, 23.934], [5.084, 3.168, 22.125], [0.389, 1.104, 14.5], [6.56, 10.166, 23.506], [9.223, 8.418, 22.404], [9.677, 6.902, 18.307], [4.13, 10.308, 18.476], [6.797, 8.244, 19.963], [5.084, 6.667, 22.123], [3.97, 4.917, 22.416], [2.558, 10.174, 21.93], [1.975, 6.656, 18.192], [1.383, 8.525, 14.352], [9.608, 9.947, 11.772], [7.662, 10.487, 15.708], [2.253, 10.497, 14.884], [6.498, 5.593, 14.177], [8.521, 4.719, 18.302], [1.557, 8.616, 19.646], [7.83, 4.05, 14.484], [4.383, 3.114, 18.43], [0.473, 7.833, 16.302], [7.253, 8.003, 17.07], [1.689, 1.379, 19.491], [8.321, 1.309, 17.518], [1.384, 1.009, 16.813], [3.565, 7.72, 13.077], [5.332, 8.906, 12.825], [9.111, 8.436, 15.274], [6.059, 6.324, 15.882], [8.818, 0.678, 13.774], [9.751, 4.626, 14.135], [8.062, 4.768, 11.636]]}, "structure_after_r2SCAN": {"cell_angstrom": [10.5, 10.5, 29.0], "elements": "O O O O O O Si O Si Si Si O O O O O Si Si Si O O O O O O Si Si Si O O O Si O O O O Si O O O O Si O O O O Si Si O O Si Si O O Si O O O O O Si Si Si Si O O O Si O O O Si O O Hf O O Hf O Hf O O O Hf O Hf O O O O Hf O Hf Hf Hf Hf O O O O O O Hf O O O Hf O Hf O O O O Hf O O Hf Hf O O O Hf O O Hf O Hf O O O Hf Hf O O O Hf Hf O O O O Hf O O O O O Gd O Gd O Zr O Gd O O Gd O O Gd O Zr Gd O O", "tags": "101110011011010001010010011000100001011110010000100011110011111001010101211122122221221112212111211211222111121122221212211221122111221221112221111111111111111111111", "positions_angstrom": [[7.904, 2.542, 9.888], [5.072, 6.774, 6.36], [4.325, 7.264, 9.691], [4.287, 5.376, 16.067], [1.378, 8.294, 11.638], [7.881, 7.636, 6.023], [1.552, 8.604, 6.365], [6.305, 8.615, 10.667], [3.23, 6.007, 9.536], [4.148, 9.952, 6.198], [8.013, 9.32, 11.047], [1.61, 6.305, 9.54], [2.979, 3.093, 6.267], [3.146, 2.557, 11.313], [3.766, 5.393, 8.09], [9.77, 1.144, 8.455], [4.413, 2.364, 6.499], [7.451, 9.144, 15.439], [8.202, 1.289, 8.858], [3.621, 5.004, 10.72], [1.189, 4.68, 7.849], [5.832, 3.13, 6.191], [1.549, 0.447, 11.806], [2.469, 7.542, 7.23], [9.342, 5.638, 5.302], [1.945, 7.738, 13.069], [3.078, 0.972, 11.564], [9.357, 4.074, 5.748], [6.7, 7.83, 8.214], [0.802, 9.751, 7.229], [8.59, 7.658, 10.988], [0.252, 5.694, 8.71], [4.373, 0.968, 5.65], [9.897, 6.681, 7.71], [2.63, 5.498, 5.767], [6.796, 6.078, 9.943], [3.447, 0.871, 8.652], [7.31, 9.95, 12.405], [0.669, 9.727, 9.675], [5.729, 3.38, 11.077], [7.782, 2.548, 12.63], [7.42, 2.819, 6.471], [1.883, 1.278, 8.469], [4.197, 4.012, 13.127], [0.444, 3.66, 5.661], [4.423, 2.023, 8.087], [1.805, 4.212, 6.392], [0.62, 0.262, 8.468], [6.219, 8.423, 14.585], [3.784, 10.035, 7.79], [9.432, 7.019, 6.17], [6.34, 7.835, 6.637], [3.884, 0.42, 12.859], [9.601, 5.433, 9.821], [5.953, 7.435, 9.607], [1.442, 6.188, 13.198], [8.34, 2.939, 5.062], [7.462, 1.465, 7.404], [1.853, 3.995, 14.845], [3.719, 0.382, 10.187], [4.212, 3.768, 11.553], [8.3, 6.077, 10.6], [0.874, 5.274, 14.409], [3.541, 6.37, 6.815], [8.438, 3.956, 7.147], [7.916, 10.384, 9.711], [2.795, 9.296, 5.493], [7.346, 3.278, 11.242], [5.598, 9.187, 6.073], [3.684, 1.931, 15.739], [0.24, 7.899, 5.626], [0.644, 9.671, 11.268], [7.795, 3.6, 21.549], [0.648, 6.203, 15.699], [0.449, 7.011, 19.506], [7.081, 3.234, 18.338], [7.794, 10.601, 21.55], [3.956, 1.847, 22.046], [6.661, 5.596, 19.269], [1.29, 7.096, 23.142], [7.838, 1.849, 23.507], [10.322, 7.098, 21.748], [10.322, 3.597, 21.75], [2.994, 1.918, 17.662], [2.585, 5.346, 23.518], [1.291, 3.596, 23.142], [6.243, 3.258, 15.081], [9.524, 8.906, 20.024], [4.888, 1.863, 20.008], [7.838, 5.348, 23.505], [6.545, 3.595, 23.136], [4.183, 8.836, 19.968], [9.208, 5.347, 22.034], [0.564, 3.488, 19.177], [4.353, 3.658, 15.011], [5.445, 10.48, 19.567], [0.144, 1.846, 23.562], [1.759, 3.716, 17.744], [6.994, 10.696, 18.406], [5.398, 1.845, 23.568], [1.587, 5.281, 19.586], [4.423, 7.209, 17.941], [1.291, 10.595, 23.142], [0.144, 5.347, 23.564], [2.544, 7.1, 21.56], [4.205, 5.36, 19.888], [5.463, 7.086, 19.647], [7.691, 5.473, 15.942], [0.341, 2.807, 15.646], [10.321, 10.596, 21.751], [9.614, 10.396, 17.888], [9.799, 3.368, 17.565], [5.069, 10.596, 21.755], [6.545, 7.095, 23.135], [2.585, 1.849, 23.519], [5.398, 8.845, 23.567], [3.009, 8.756, 18.135], [9.208, 1.846, 22.034], [9.707, 1.924, 19.949], [2.543, 3.601, 21.559], [7.796, 7.1, 21.549], [3.058, 5.35, 18.092], [2.283, 9.366, 16.449], [2.586, 8.848, 23.516], [3.957, 8.846, 22.045], [9.671, 5.294, 19.858], [8.22, 8.981, 18.46], [5.398, 5.346, 23.567], [7.837, 8.848, 23.504], [8.813, 2.498, 15.233], [0.231, 10.693, 19.568], [5.63, 3.706, 19.505], [0.144, 8.845, 23.564], [5.069, 3.596, 21.755], [0.377, 1.316, 14.273], [6.545, 10.595, 23.136], [9.209, 8.846, 22.034], [9.554, 7.308, 18.05], [4.016, 10.639, 18.153], [6.678, 8.639, 19.68], [5.069, 7.095, 21.753], [3.956, 5.346, 22.046], [2.543, 10.602, 21.56], [1.844, 7.042, 17.94], [1.241, 8.757, 14.13], [9.599, 9.911, 11.713], [7.305, 10.748, 15.513], [2.264, 10.771, 14.681], [6.372, 5.671, 13.802], [8.375, 5.129, 18.01], [1.438, 9.039, 19.342], [7.821, 4.159, 14.156], [4.289, 3.548, 18.04], [0.308, 8.225, 16.102], [7.25, 8.237, 16.811], [1.639, 1.664, 19.238], [8.065, 1.682, 17.214], [1.381, 1.363, 16.577], [3.54, 7.866, 13.169], [5.228, 9.106, 12.604], [8.974, 8.986, 14.899], [6.025, 6.473, 15.483], [8.768, 0.69, 13.696], [9.945, 4.478, 14.145], [8.019, 4.778, 11.636]]}, "run_times": ["melt and quench of 2 cells with the learned potential PET-MAD, 64 runs (165 atoms): 2,067 to 12,737 s each on 4 vCPUs (AMD EPYC, Intel Xeon).", "r²SCAN relaxation in VASP, 128 runs (165 atoms): 1,001 to 4,158 s each on 16 vCPUs (AMD EPYC, Intel Xeon).", "HSE06 single point in VASP, 4 runs (165 atoms): 1,374 to 1,859 s each on 16 vCPUs (AMD EPYC, Intel Xeon)."]}